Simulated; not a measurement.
{"formula": "Li4HoTm3S8", "space_group": "R-3m", "property": "refractive index and optical absorption", "method": {"name": "r²SCAN by independent particles, moved to HSE06's gap, without excitons, local fields, phonons or spin–orbit coupling", "program": "our DFT code", "known_error": "We have no test with 4f electrons held in the core, and in our tests on 54 other crystals with direct gaps over 1.2 eV, it missed the refractive index measured below the gap by 3% on average."}, "notes": ["The 4f electrons of Ho and Tm are held in the core, so every transition from or to them is missing, and the real crystal can absorb light below these onsets.", "The onsets share the error of HSE06's gap. In our tests on six semiconductors with 4f electrons in the core, HSE06's gap was narrower than the measured one, mostly an edge of absorption, by 0.35 eV on average and by up to 0.6.", "The remaining notes are on the crystal's structure and ground state.", "Ho and Tm are calculated as trivalent, with their 4f electrons held in the core, so those moments and levels are left out. Their PAW files are pslibrary's, regenerated with an added f projector that was set by agreement with VASP.", "Tm's empty 4f level may really lie below the conduction band, and narrow the gap.", "The gap in r²SCAN is usually too narrow, unless a real 4f level lies inside it."], "values": {"refractive_index_at_long_wavelengths": 2.32, "electronic_permittivity": 5.38, "refractive_index_at_589_nm": 2.43, "refractive_index_at_589_nm_by_polarisation": {"across c": 2.47, "along c": 2.35}, "birefringence_at_long_wavelengths": 0.095, "birefringence_at_589_nm": 0.117, "abbe_number": 16, "onset_of_direct_absorption_at_1_per_μm_eV": 3.99, "onset_above_band_gap_eV": 1.06, "onset_of_direct_absorption_at_10_per_μm_eV": 4.05, "direct_absorption_at_589_nm_per_μm": 0, "efficiency_of_an_ideal_solar_cell_0.5_μm_thick_by_direct_absorption_percent": 0.1}, "structure": {"cell": {"a": 7.71, "c": 18.456}, "sites": [["Li", "3a", 0, 0, 0], ["Li", "9e", 0.5, 0, 0], ["Ho", "3b", 0, 0, 0.5], ["Tm", "9d", 0.5, 0, 0.5], ["S", "6c", 0, 0, 0.2488], ["S", "18h", 0.1656, 0.8344, 0.0842]], "relaxed_in": "r²SCAN", "starting_structure": "a calculated one from the Alexandria database"}, "ground_state": {"method": "r²SCAN", "program": "our DFT code", "energy_above_hull_meV_per_atom": 0, "magnetic_order_without_4f_moments": "none"}, "notes_on_the_results": {"notes": ["Every transition is moved up by 0.51 eV, which makes the least direct gap 2.95 eV, as in HSE06. That is also its band gap, to within 0.02 eV. The calculated cell is nearly 4 copies of a smaller one, whose bands it folds together, so the least direct gap here may be an indirect gap of that smaller cell.", "The transition across r²SCAN's least direct gap, at Γ in this cell's folded zone, is forbidden or nearly so: its Kane energy 2|p|²/m is under 0.01 eV. The first transition at that point whose mean Kane energy is 1 eV or more lies 1.08 eV higher.", "Direct absorption that is under 1 per μm, but can still matter in a thick piece, begins at the least direct gap of 2.95 eV.", "The polarisations' onsets lie close together: their spread, from where one reaches 1 per μm to where all do, is 0.02 eV.", "Up to 10 eV, the mean ε₂, smoothed by 0.1 eV, has peaks of 9.8 at 4.7 eV and 9.8 at 7.2 eV.", "Sunlight (AM1.5G) offers 2.2 mA/cm² above the band gap of 2.94 eV, of which a film 500 nm thick on a mirror, with no reflection at its front, absorbs 0.0. With only the radiative loss of a perfect absorber with that gap, a film's efficiency would be 0.1%."]}, "run_times": {"this_property": ["Our DFT code, HSE06 single point with band energies (16 atoms, 3×3×3 k-mesh, bands at 3 k-points): 1.9 min on 16 vCPUs (Intel Xeon).", "Our DFT code, r²SCAN single point with independent-particle optics (16 atoms, 4×4×4 k-mesh, 134 bands, k·p interpolation between the k-points): 1.8 min on 4 vCPUs (Intel Xeon).", "Our DFT code, r²SCAN single point with independent-particle optics (16 atoms, 4×4×4 k-mesh, 1 k-point for the optics, 46 empty bands): 17 s on 4 vCPUs (Intel Xeon).", "Together these used 38 vCPU-minutes."]}}